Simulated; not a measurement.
{"formula": "HgGa2TeS3", "space_group": "P1", "property": "relaxed structure and formation energy", "method": {"name": "r²SCAN+rVV10", "program": "dft"}, "notes": ["A learned potential took the relaxation's first steps, and DFT finished it. No distortion of lower symmetry was looked for, except any that an order of spins or orbitals brings, so the crystal may be unstable against one.", "The values with spin–orbit coupling rest on a further run, with no atom moved. All the others leave it out.", "The hull is built from a list of measured and predicted phases of these elements, in the same method. Most of those were relaxed by a learned potential and then loosely by DFT, which in a few left the potential's cell as it was.", "A label such as Ga1 counts that element's sites, in the structure's order.", "Our list of phases has no other structure of this formula, so none was compared.", "The gap in r²SCAN+rVV10 is typically 20 to 30% too narrow, by our tests."], "values": {"formation_energy_eV_per_atom": -0.576, "energy_above_hull_meV_per_atom": 52, "cohesive_energy_eV_per_atom": 3.22, "band_gap_eV": 1.59, "gap_is_direct": true, "least_direct_gap_eV": 1.59, "density_g_per_cm3": 5.39, "volume_Å3_per_atom": 24.82, "magnetic_order": "none", "formation_energy_with_spin_orbit_eV_per_atom": -0.578, "band_gap_with_spin_orbit_eV": 1.54, "least_direct_gap_with_spin_orbit_eV": 1.54, "dimensions_of_bonding": 3, "is_polar": true, "nearest_neighbours_Å": {"Ga–S": 2.28, "Hg–S": 2.56, "Ga–Te": 2.6}, "neighbours": {"Hg": "3 S (1 at 2.56, 1 at 2.59 and 1 at 2.62 Å) and 1 Te at 2.74 Å [HgS₃Te tetrahedron, angles 102 to 116°]", "Ga1 and Ga2": "3 S at 2.28 to 2.30 Å and 1 Te at 2.60 to 2.61 Å [GaS₃Te tetrahedron, angles 101 to 120°]", "Te": "2 Ga at 2.60 and 2.61 Å and 1 Hg at 2.74 Å", "S1, S2 and S3": "2 Ga at 2.28 to 2.30 Å (110 to 114° apart) and 1 Hg at 2.56 to 2.62 Å"}, "shortest_distances_of_other_pairs_Å": {"Ga–Ga": 3.76, "Hg–Ga": 3.86}, "lowest_mixture_of_other_formulas": [{"formula": "Ga2S3", "space_group": "Cc", "share_of_atoms": 0.714, "formation_energy_eV_per_atom": -0.816, "structure_is_from": "the Materials Project"}, {"formula": "HgTe", "space_group": "F-43m", "share_of_atoms": 0.286, "formation_energy_eV_per_atom": -0.161, "structure_is_from": "the Materials Project"}], "energy_above_that_mixture_meV_per_atom": 52}, "structure": {"cell": {"a": 5.641, "b": 5.814, "c": 6.498, "alpha": 113.61, "beta": 113.58, "gamma": 92.32}, "sites": [["Hg", "1a", 0, 0, 0], ["Ga", "1a", 0.5015, 0.4827, 0.9919], ["Ga", "1a", 0.7597, 0.2672, 0.511], ["Te", "1a", 0.3874, 0.8505, 0.3039], ["S", "1a", 0.1259, 0.1492, 0.7278], ["S", "1a", 0.6049, 0.5872, 0.7299], ["S", "1a", 0.8544, 0.3882, 0.2528]], "relaxed_in": "r²SCAN+rVV10", "before_relaxation": {"source": "a calculated one from the Open Quantum Materials Database", "space_group": "P1", "cell": {"a": 5.717, "b": 5.894, "c": 6.568, "alpha": 113.21, "beta": 113.38, "gamma": 92.43}, "sites": [["Hg", "1a", 0, 0, 0], ["Ga", "1a", 0.5021, 0.4835, 0.9897], ["Ga", "1a", 0.7635, 0.2679, 0.5099], ["Te", "1a", 0.3921, 0.8523, 0.3034], ["S", "1a", 0.1299, 0.1516, 0.7264], ["S", "1a", 0.6092, 0.5866, 0.7275], ["S", "1a", 0.8547, 0.3879, 0.2485]]}}, "notes_on_the_results": {"notes": ["Through its 1 Te and 3 S, Hg shares corners with 8 Ga. Through its 1 Te and 3 S, each Ga shares corners with 4 Hg and 4 Ga (Ga–S/Te–Ga 107 to 114°).", "The formation energy is relative to solid Hg, α-Ga, trigonal Te and orthorhombic S₈.", "No moments survive from a start with parallel spins.", "The band gap is direct, at Γ."], "on_the_method": {"known_error": "On compounds with a large volume per atom in our tests, it missed measured formation enthalpies by 0.06 eV per atom and volumes by 1.7% on average. Its competing phases and elements may have used any of our builds. Put on one zero, their energies agreed within 0.13 meV per atom in nine of ten, but about one magnetic run in fifty ended in another state."}}, "run_times": {"relaxation_and_ground_state": ["The learned potential PET-MAD, first guess at the structure, which DFT may not use (7 atoms): 11 s on 4 vCPUs (AMD EPYC).", "r²SCAN+rVV10 single point, 2 runs (7 atoms): 13 s (45 k-points) and 28 s (4×4×4 k-mesh, spin-polarised) on 4 vCPUs (Intel Xeon).", "r²SCAN+rVV10 single point (7 atoms, 280 k-points): 11 s on 16 vCPUs (Intel Xeon).", "r²SCAN+rVV10 relaxation (7 atoms, 4×4×4 k-mesh, 7 steps): 16 s on 16 vCPUs (Intel Xeon).", "r²SCAN+rVV10 single point with band energies (7 atoms, 4×4×4 k-mesh, bands at 202 k-points): 14 s on 16 vCPUs (Intel Xeon).", "r²SCAN+rVV10 single point with band energies (7 atoms, 4×4×4 k-mesh, bands at 7 k-points): 13 s on 4 vCPUs (Intel Xeon).", "r²SCAN+rVV10+SOC single point with band energies (7 atoms, 45 k-points, bands at 12 k-points): 9 s on 16 vCPUs (Intel Xeon).", "Together these used 18 vCPU-minutes."]}}